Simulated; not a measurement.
{"formula": "SrCuSb", "space_group": "P-6m2", "property": "optical response and colour of a metal", "method": {"name": "r²SCAN+rVV10", "program": "dft", "known_error": "In our tests on 21 metals, its reflectance near 633 nm missed the measured one by 4 percentage points in the median, but by 19 to 28 in copper, TiN and AuAl₂, and in an earlier test by 38 in VN."}, "notes": ["The spectrum is that of independent particles, without local fields or spin–orbit coupling. The free electrons' damping isn't calculated, but taken as 0.1 eV. The transitions between bands are smeared by 0.1 eV, and their lifetimes, which would smooth peaks and dips, are left out.", "A reflectance is a flat surface's at normal incidence, and the colour is that of its mirror reflection in daylight. They and ε are means over polarisations. The film is free-standing and has that mean ε, and the sunlight is AM1.5G. The sphere is far smaller than the wavelength, and a value for a range is a mean over photon energy.", "r²SCAN+rVV10 puts the filled d bands of Cu too high, so any transitions from them begin too low, in a true metal by some tenths of an eV.", "The lowest plasmon is taken as the first energy at which ε₁ rises through zero with an ε₂ under 2, or under 5 if that zero is sharp. The strongest peak of energy loss can lie far higher."], "caution": "The crystal's structure or ground state is in some doubt; see the notes after the results.", "structure": {"cell": {"a": 4.444, "c": 4.551}, "sites": [["Sr", "1a", 0, 0, 0], ["Cu", "1d", "1/3", "2/3", 0.5], ["Sb", "1f", "2/3", "1/3", 0.5]], "relaxed_in": "r²SCAN+rVV10", "starting_structure": "a calculated one from the Alexandria database"}, "values": {"unscreened_plasma_energy_of_free_electrons_eV": 1.95, "least_unscreened_plasma_energy_over_polarisations_eV": 1.45, "polarisation_of_plasmon_and_onset": "across c", "lowest_plasmon_eV": 0.68, "interband_onset_eV": null, "width_of_clear_window_above_plasmon_eV": 0.85, "reflectance_percent": {"450 nm": 40, "550 nm": 51, "633 nm": 44, "650 nm": 43}, "permittivity_at_633_nm": {"ε1": 21, "ε2": 13}, "interband_ε2": {"0.5 eV": 3.9, "0.75 eV": 0.01, "1 eV": 0.0, "1.25 eV": 0.02, "1.5 eV": 0.45, "2 eV": 14, "3 eV": 10, "5 eV": 6.6}, "colour_CIELAB": {"L*": 76, "a*": -10, "b*": 8, "C*": 12}, "sunlight_absorbed_by_an_opaque_piece_percent": 63, "daylight_through_a_10_nm_film_percent": 22, "width_of_hyperbolic_range_eV": 0.11, "absorption_of_a_small_sphere_in_water_um2_per_um3": {"400 to 700 nm": 12, "700 to 1350 nm": 0.35}, "mean_interband_ε2_from_800_to_2500_nm": 0.31}, "ground_state": {"method": "r²SCAN+rVV10", "program": "dft", "energy_above_hull_meV_per_atom": 36, "magnetic_order": "none"}, "notes_on_the_results": {"notes": ["The free electrons' plasma energy is 1.95 eV (2.2 across c and 1.5 along c). The plasmon is given for light polarised across c, where the crystal conducts best. With the transitions between bands, the lowest plasmon lies at 0.68 eV, where that polarisation's ε₁ rises through zero and ε₂, with the free electrons' part, is 1.6. By axis, the lowest plasmons are: 0.68 eV across c and 0.48 eV along c.", "Up to 8 eV, the mean ε₂ of the transitions between bands has local peaks of 24 at 2.2 eV and 13 at 3.9 eV. For light polarised across c, the ε₂ of the transitions between bands is already over 1 at 0.3 eV, the lowest energy that is looked at, so no onset is given. But it falls under 1 higher up. Counting only energies below 5 eV, it stays there longest from 0.61 eV, and that stretch ends at 1.53 eV. It stays under 1 from the plasmon up to 1.53 eV, which is a clear window of 0.85 eV.", "At 633 nm, by axis, ε is 26 + 18i across c and 12 + 1.9i along c. Depending on the polarisation, it reflects 50% across c and 31% along c, a contrast of 19 points.", "Between 0.5 and 5 eV, a small sphere of it in water absorbs with its most prominent peak at 0.63 eV, where its cross-section for each volume is 18 μm² per μm³ and ε is −3.0 + 2.4i for the polarisation that absorbs most. By 5 eV that cross-section has risen further, to 80. The sphere's plasmon needs ε₁ near −3.5 and a small ε₂.", "From 0.53 eV to 0.64 eV the crystal is hyperbolic: ε₁ is negative for one polarisation and positive for another, and in both larger in size than ε₂. The loss matters least at 0.56 eV, where ε is −8.3 + 5.0i across c and 2.2 + 1.2i along c. Its lower end is set by the positive ε₁, and just beyond it ε is 1.1 + 1.5i along c. Its upper end is set by the negative ε₁, and just beyond it ε is −1.8 + 2.0i across c.", "The remaining notes are on the crystal's structure and ground state.", "The crystal lies 36 meV per atom above another structure of this formula, one from the Materials Project in space group P6_3/mmc."]}, "run_times": {"this_property": ["r²SCAN+rVV10 single point with independent-particle optics (3 atoms, 10×10×10 k-mesh, 51 bands, k·p interpolation between the k-points): 34 s on 4 vCPUs (AMD EPYC)."]}}